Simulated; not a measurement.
{"formula": "Mn2Ni3Pt3", "space_group": "Pmmm", "property": "surface energy and work function", "of": {"face": "(0 1 0)", "terminations": ["Mn2NiPt, with Ni2Pt2 at 1.90 Å beneath it as cut", "Ni2Pt2, with Mn2NiPt at 1.90 Å beneath it as cut"]}, "method": {"name": "r²SCAN on a slab", "program": "dft", "known_error": "In our r²SCAN tests on four faces of Fe and Ni, work functions were 0.25 to 1.0 eV too low, and Fe's mean surface energy matched measurement; other magnets' are untested."}, "notes": ["The slab was started in the crystal's magnetic order, and no other was tried at the face.", "The surface stress is rough: in our test on one face of a metal, it went from 0.8 to 1.9 N/m with the mesh and the thickness.", "The moments are sizes, for each element's outermost atoms, however deep those lie. Each is within a sphere whose radius is about 0.4 of its atom's shortest bond, so a change in that bond at the face changes the value by that alone.", "The cut breaks 14.4 Mn–Ni (2.62 to 2.72 Å), 14.4 Mn–Pt (2.65 Å), 14.4 Ni–Pt (2.62 to 2.65 Å), 7.2 Ni–Ni (2.65 Å) and 7.2 Pt–Pt (2.73 Å) bonds per nm², for the two new faces together.", "The slab's two sides differ, so its energy and stress are their means, and any pair of numbers is in the order of the terminations.", "The slab is bare and stoichiometric. A learned potential (PET-OMat) chose its cut and starting positions, from which r²SCAN relaxed it, with its middle held. A reconstruction may have been missed, and no other thickness was tried.", "The values leave out spin–orbit coupling.", "The remaining notes are on the crystal's structure and ground state.", "r²SCAN can give a metal moments that are too large, or that the real one lacks, and can choose the wrong order."], "structure": {"cell": {"a": 3.694, "b": 3.794, "c": 7.537}, "sites": [["Mn", "2q", 0, 0, 0.2406], ["Ni", "1b", 0.5, 0, 0], ["Ni", "1e", 0, 0.5, 0], ["Ni", "1g", 0, 0.5, 0.5], ["Pt", "1d", 0.5, 0, 0.5], ["Pt", "2t", 0.5, 0.5, 0.24]], "relaxed_in": "r²SCAN", "starting_structure": "a calculated one from the Alexandria database", "slab": {"atoms": 24, "thickness_A": 11.4, "surface_cell": {"a": 3.69, "b": 7.54, "gamma": 90.0}}}, "values": {"mean_surface_energy_J_per_m2": 2.23, "work_function_eV": [4.62, 4.94], "mean_tensile_surface_stress_averaged_over_directions_N_per_m": 1.6, "outer_atoms_move_out_from_slab_middle_A": [{"Mn": 0.04, "Ni": -0.19, "Pt": 0.03}, {"Ni": -0.1, "Pt": -0.02}], "moment_within_spheres_of_topmost_atoms_μB": [{"Mn": 4.14, "Ni": 0.77}, {"Mn": 3.83, "Ni": 0.97}], "their_moment_within_spheres_in_the_crystal_μB": [{"Mn": 3.82, "Ni": 0.84}, {"Mn": 3.82, "Ni": 0.81}]}, "ground_state": {"method": "r²SCAN", "program": "dft", "energy_above_hull_meV_per_atom": 20, "magnetic_order": "ferromagnetic"}, "run_times": {"this_property": ["The learned potential PET-OMat, first guess at the structure, which DFT may not use (8 atoms): 13 s on 4 vCPUs (AMD EPYC).", "The learned potential PET-OMat, screening and relaxations of candidate slabs, 3 runs (at most 96 atoms): from 25 s (1 face) to 2.4 min (12 faces) on 16 vCPUs (AMD EPYC), summing to 3.2 min.", "r²SCAN relaxation in a fixed cell, 3 runs (spin-polarised, cell with vacuum, 4 steps): from 45 s (24 atoms, 50 k-points) to 90 s (16 atoms, 100 k-points) on 16 vCPUs, summing to 3.5 min.", "r²SCAN single point, 6 runs (spin-polarised): from 44 s (16 atoms, 225 k-points, cell with vacuum) to 3.7 min (24 atoms, 120 k-points, cell with vacuum) on 16 vCPUs, summing to 9.2 min.", "Together these used 4.3 vCPU-hours.", "These runs were for 3 cuts of its faces together."]}}